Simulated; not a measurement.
{"formula": "Cs2KRhOF5", "space_group": "I4mm", "property": "effective masses", "method": {"name": "r²SCAN without spin–orbit coupling or phonons, as the bare bands' conductivity masses, averaged over each edge's carriers at 300 K", "program": "The DFT code and BoltzTraP2 26.3.1"}, "notes": ["A carrier's mass is the harmonic mean over directions.", "The distance to the next band is the least at one k-point, among the states within 0.1 eV of the edge.", "The masses are averaged over magnetic domains.", "A density-of-states mass is that of one band with both spins which would hold as many carriers.", "The moments are held in their order, which a real crystal may have lost at 300 K. Another order, even of nearly the same energy, can halve or double a heavy mass.", "Values are capped at 50 mₑ. A heavier mass is only rough, and the interpolation's noise can make it far too light.", "The calculated cell is nearly 4 copies of a smaller one. That folds the bands, so the next band can be the same one, brought from another wavevector.", "The remaining notes are on the crystal's structure and ground state.", "r²SCAN can choose the wrong magnetic order, or give one to a crystal that really has none."], "caution": "Some of these results are doubtful; see the notes after them.", "structure": {"cell": {"a": 6.412, "c": 9.067}, "sites": [["Cs", "4b", 0, 0.5, 0], ["K", "2a", 0, 0, 0.2475], ["Rh", "2a", 0, 0, 0.7569], ["O", "2a", 0, 0, 0.9588], ["F", "2a", 0, 0, 0.5299], ["F", "8c", 0.218, 0.218, 0.7504]], "relaxed_in": "r²SCAN", "starting_structure": "a calculated one from the Open Quantum Materials Database"}, "values": {"electron_mass_mₑ": 9.3, "electron_masses_by_direction_mₑ": {"in the ab plane": 6.3, "along c": "over 50"}, "electron_density_of_states_mass_mₑ": 7.6, "effective_density_of_conduction_states_at_300_K_per_cm3": 5.2e+20, "distance_to_the_next_conduction_band_of_its_spin_eV": 0.0, "distance_to_the_conduction_bottom_of_the_other_spin_eV": 1.07, "hole_mass_mₑ": 10, "hole_masses_by_direction_mₑ": {"in the ab plane": 7.0, "along c": "over 50"}, "hole_density_of_states_mass_mₑ": 6.2, "effective_density_of_valence_states_at_300_K_per_cm3": 3.9e+20, "distance_to_the_next_valence_band_of_its_spin_eV": 0.0, "distance_to_the_valence_top_of_the_other_spin_eV": 0.33}, "ground_state": {"method": "r²SCAN", "program": "dft", "energy_above_hull_meV_per_atom": 51, "magnetic_order": "ferromagnetic", "kind_of_order_is_decided_in_this_method": false}, "notes_on_the_results": {"notes": ["Electrons: 6.34 mₑ in the ab plane and 130 along c, with a harmonic mean of 9.29. Their density-of-states mass, that of one band with both spins which would hold as many carriers as all their valleys do, is 7.58 mₑ. At the edge's own wavevector, the next band of its spin lies 0.12 eV higher. Among the states within 0.1 eV of the edge, that vertical distance falls to zero. The other spin's edge lies about 1.07 eV higher.", "Holes: 7.00 mₑ in the ab plane and 110 along c, with a harmonic mean of 10.2. Their density-of-states mass, that of one band with both spins which would hold as many carriers as all their valleys do, is 6.20 mₑ. At the edge's own wavevector, the next band of its spin lies 0.09 eV lower. Among the states within 0.1 eV of the edge, that vertical distance falls to zero. The other spin's edge lies about 0.33 eV lower.", "The gap of these bands, 0.43 eV, is well under HSE06's, 2.06, so their edges may be other states than the real ones, or have other shapes.", "The interpolation failed our checks on a uniform k-mesh of 84 points, so these masses are from one of 216, with any finer points near the band edges.", "A check of the slopes at some points suggests that the interpolation makes the holes about 9% too heavy.", "The remaining notes are on the crystal's structure and ground state.", "The magnetic order is undecided, since the lowest states are too close to rank with confidence.", "A distortion to a lower symmetry shifts atoms by up to 0.04 Å, which is averaged out in the structure that is given.", "Without a U, the gap in r²SCAN of a compound with moments on an open d shell can be several times too narrow.", "The ground state leaves out spin–orbit coupling, which is strong on Rh, and can change or remove the moments, and with them the order and any gap.", "The bands are those of the cell of 40 atoms that gives the energy. It is made of copies or near copies of a smaller one, of 10 atoms, but a fresh r²SCAN run in that ended 1.2 meV per atom higher, with a gap of 0.29 eV on its own k-mesh. Such a difference can come from another state of the electrons, from a slight distortion that is lost, or from the k-mesh.", "A further r²SCAN start on the same structure and k-points, with the DFT code's light search for a lower state, ended at the same energy, as far as two builds can be compared. That search tries few states, and is no full test of this one's stability, so there may be a lower one, with other bands."], "on_the_method": {"known_error": "We have no test on magnets or on bands as narrow as its electrons' and holes', whose masses depend strongly on the functional, and whose real carriers often hop as small polarons."}}, "run_times": {"this_property": ["r²SCAN single point with band energies, 15 runs (40 atoms, 64 k-points, spin-polarised): from 2.8 min (bands at 33 k-points) to 34 min (bands at 293 k-points) on 16 vCPUs (Intel Xeon), summing to 3.5 h.", "BoltzTraP2, band interpolation and Boltzmann transport (40 atoms, 12 bands, 529 irreducible k-points): 14 s on 16 vCPUs (AMD EPYC).", "BoltzTraP2, band interpolation and Boltzmann transport (40 atoms, 12 bands, 1,658 irreducible k-points): 97 s on 32 vCPUs (AMD EPYC).", "Together these used 57 vCPU-hours."]}}